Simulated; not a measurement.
{"formula": "LaP5O14", "space_group": "P2_1/c", "property": "orbital make-up of the electronic states", "method": {"name": "r²SCAN, with Löwdin's projections of the states", "program": "our DFT code", "known_error": "In our tests on 61 crystals, our DFT code and VASP agreed within 0.05 eV on a centre and 1 point on a share nine times in ten, but another choice of orbitals often changes a share by 10 to 60% of itself, and typically moves a centre by 0.1 eV, or by 0.3 for an early metal's d and 0.7 for a metal's p."}, "notes": ["Our DFT code projects the states on free atoms' orbitals, made orthogonal by Löwdin's method, and our own script averages over energy, so counts and shares are approximate.", "A shell's centre is the mean energy of the middle 80% of its filled states, over all its element's atoms, and its marks are the means around their 10% and 90% points. Its count includes its share of the bonds, so a formally empty shell has one too.", "Energies are from the valence-band top, and states are counted down to −12 eV. A shell may have gaps between its marks, so its centre is a mean and needn't be a level. Weight in a distant band can pull a mark far out, and the centre too.", "The shares of the highest filled and the lowest empty state are means over any states that are degenerate with them. Those within 0.3 eV can differ, since a flatter band nearby can outweigh that state.", "The rest of the states lies in shells that aren't named, such as most elements' outer s, or in no orbital, as between the atoms. Most metals' empty p shells aren't projected on, so their neighbours' counts and shares take in part of that weight.", "The d shell of La is wide enough to take in part of the neighbours' states, so its weight in the filled states can be too high.", "The f shell of La is empty in the free atom, so its count is mixed in from other states, and its weight in the filled states depends much on the projection.", "r²SCAN puts the empty f levels of La too low, so their share of the lowest empty states can be too high.", "The remaining notes are on the crystal's structure and ground state.", "The gap in r²SCAN is typically 20 to 30% too narrow, by our tests."], "caution": "Some of these results are doubtful; see the notes after them.", "values": {"filled_shells": {"La 5d": {"electrons_per_atom": 1.0, "centre_eV": -3.52, "lower_mark_eV": -5.6, "upper_mark_eV": -1.1}, "La 4f": {"electrons_per_atom": 0.2, "centre_eV": -2.27, "lower_mark_eV": -5.1, "upper_mark_eV": -0.5}, "P 3p": {"electrons_per_atom": 1.1, "centre_eV": -5.87, "lower_mark_eV": -10.3, "upper_mark_eV": -1.7}, "O 2p": {"electrons_per_atom": 4.9, "centre_eV": -2.93, "lower_mark_eV": -7.4, "upper_mark_eV": -0.5}}, "shares_within_0.3_eV_of_the_valence_band_top_percent": {"O 2p": 97, "P 3p": 1, "the rest": 2}, "shares_within_0.3_eV_of_the_conduction_band_bottom_percent": {"La 4f": 97, "La 5d": 1, "O 2p": 1, "P 3p": 1, "the rest": 1}, "shares_of_the_highest_filled_state_percent": {"O 2p": 97, "P 3p": 1, "the rest": 2}, "shares_of_the_lowest_empty_state_percent": {"La 4f": 98, "the rest": 2}}, "structure": {"cell": {"a": 8.828, "b": 9.157, "c": 13.162, "beta": 90.67}, "sites": [["La", "4e", 0.2233, 0.1896, 0.0016], ["P", "4e", 0.0102, 0.5081, 0.7071], ["P", "4e", 0.1874, 0.7485, 0.4996], ["P", "4e", 0.2528, 0.5481, 0.1639], ["P", "4e", 0.2767, 0.5521, 0.8376], ["P", "4e", 0.4919, 0.0025, 0.8226], ["O", "4e", 0.0351, 0.6844, 0.992], ["O", "4e", 0.0824, 0.1187, 0.8466], ["O", "4e", 0.0866, 0.1125, 0.1539], ["O", "4e", 0.0882, 0.5665, 0.2043], ["O", "4e", 0.1328, 0.5989, 0.7741], ["O", "4e", 0.211, 0.589, 0.498], ["O", "4e", 0.27, 0.0935, 0.3831], ["O", "4e", 0.2747, 0.6915, 0.1007], ["O", "4e", 0.2824, 0.0877, 0.6087], ["O", "4e", 0.2971, 0.682, 0.9139], ["O", "4e", 0.3605, 0.5793, 0.2563], ["O", "4e", 0.4144, 0.582, 0.767], ["O", "4e", 0.4171, 0.1143, 0.1295], ["O", "4e", 0.4236, 0.1207, 0.883]], "relaxed_in": "r²SCAN", "starting_structure": "a calculated one from the Materials Project"}, "ground_state": {"method": "r²SCAN", "program": "our DFT code", "energy_above_hull_meV_per_atom": 0, "magnetic_order": "none"}, "notes_on_the_results": {"notes": ["What a shell has below the lowest energy that is counted, as in the 2s bands of N, O and F, is left out, so its count can be short. That limit may run through a band here, so the marks and centres of P 3p may depend on it."]}, "run_times": {"this_property": ["Our DFT code, r²SCAN single point with density of states (80 atoms, 3×3×3 k-mesh, 210-point k-mesh for the density of states): 7.4 min on 16 vCPUs (AMD EPYC)."]}}